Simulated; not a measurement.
{"formula": "TiSnO3", "space_group": "R-3", "property": "Bader charges", "method": {"name": "r²SCAN+rVV10, with Bader's analysis of the density", "program": "our DFT code", "known_error": "In our tests on over 100 crystals, our DFT code's and VASP's mean charges of an element differed by 0.01 e in the median, and by about 0.3 e at most, in perchlorates, where our DFT code's match a calculation with all the electrons."}, "notes": ["A Bader charge is not an oxidation state: in a salt it's usually smaller, and in an alloy it also counts how the atoms share the space.", "Our own script averages the atoms' charges, and gives any maximum of the density on a bond between two like atoms of a non-metal or metalloid to those atoms.", "The values leave out spin–orbit coupling.", "The remaining notes are on the crystal's structure and ground state.", "The gap in r²SCAN+rVV10 is typically 20 to 30% too narrow, by our tests."], "values": {"mean_charges_e": {"Ti": 2.34, "Sn": 1.43, "O": -1.25}, "mean_basin_volumes_Å3": {"Ti": 6.7, "Sn": 26.3, "O": 14.0}}, "structure": {"cell": {"a": 5.061, "c": 20.541}, "sites": [["Ti", "6c", 0, 0, 0.1701], ["Sn", "6c", 0, 0, 0.393], ["O", "18f", 0.0012, 0.3554, 0.5519]], "relaxed_in": "r²SCAN+rVV10", "starting_structure": "a calculated one from the Materials Project"}, "ground_state": {"method": "r²SCAN+rVV10", "program": "our DFT code", "energy_above_hull_meV_per_atom": 27, "magnetic_order": "none"}, "run_times": {"this_property": ["Our DFT code, r²SCAN+rVV10 single point with Bader charges (10 atoms, 256 k-points): 16 s on 4 vCPUs (AMD EPYC)."]}}